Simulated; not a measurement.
{"formula": "K5BaNbAs4", "space_group": "Cc", "property": "electric field gradients and quadrupole couplings", "method": {"name": "r²SCAN+rVV10", "program": "dft", "known_error": "In our tests on 74 crystals, 83 quadrupole couplings of various elements lay typically 10% from the measured ones, and within 25% four times in five, though small ones can be far off."}, "notes": ["The gradients are for atoms at rest. Vzz is the tensor's principal value of largest size. A coupling is the size of eQVzz/h, for the isotope's tabulated quadrupole moment Q (Stone, IAEA, INDC(NDS)-0833, 2021). A site's number counts its element's sites in the structure's order.", "The remaining notes are on the crystal's structure and ground state.", "The gap in r²SCAN+rVV10 is typically 20 to 30% too narrow, by our tests."], "caution": "Some of these results are doubtful; see the notes after them.", "structure": {"cell": {"a": 10.315, "b": 17.973, "c": 8.068, "beta": 91.4}, "sites": [["K", "4a", 0, 0.029, 0], ["K", "4a", 0.0075, 0.3618, 0.3248], ["K", "4a", 0.2274, 0.4298, 0.7957], ["K", "4a", 0.2898, 0.0694, 0.3379], ["K", "4a", 0.2954, 0.2655, 0.5002], ["Ba", "4a", 0.2046, 0.2349, 0.0072], ["Nb", "4a", 0.0046, 0.1669, 0.609], ["As", "4a", 0.0011, 0.2988, 0.713], ["As", "4a", 0.0088, 0.1715, 0.3007], ["As", "4a", 0.2012, 0.103, 0.722], ["As", "4a", 0.3018, 0.3969, 0.1933]], "relaxed_in": "r²SCAN+rVV10", "starting_structure": "a calculated one from the Materials Project"}, "values": {"sites": {"K1": {"Vzz_1e21_V_per_m2": -2.34, "asymmetry": 0.2, "isotope": "39K", "quadrupole_coupling_size_MHz": 3.41, "highest_NQR_line_MHz": 1.72}, "K2": {"Vzz_1e21_V_per_m2": 1.76, "asymmetry": 0.69, "isotope": "39K", "quadrupole_coupling_size_MHz": 2.57, "highest_NQR_line_MHz": 1.38}, "K3": {"Vzz_1e21_V_per_m2": 1.54, "asymmetry": 0.77, "isotope": "39K", "quadrupole_coupling_size_MHz": 2.24, "highest_NQR_line_MHz": 1.23}, "K4": {"Vzz_1e21_V_per_m2": 1.67, "asymmetry": 0.37, "isotope": "39K", "quadrupole_coupling_size_MHz": 2.43, "highest_NQR_line_MHz": 1.24}, "K5": {"Vzz_1e21_V_per_m2": -1.95, "asymmetry": 0.25, "isotope": "39K", "quadrupole_coupling_size_MHz": 2.85, "highest_NQR_line_MHz": 1.44}, "Ba": {"Vzz_1e21_V_per_m2": -10.7, "asymmetry": 0.24, "isotope": "137Ba", "quadrupole_coupling_size_MHz": 61.1, "highest_NQR_line_MHz": 30.9}, "Nb": {"Vzz_1e21_V_per_m2": -1.22, "asymmetry": 0.92, "isotope": "93Nb", "quadrupole_coupling_size_MHz": 9.43, "highest_NQR_line_MHz": 1.46}, "As1": {"Vzz_1e21_V_per_m2": -2.57, "asymmetry": 0.36, "Vzz_axis": "towards a neighbouring Nb", "isotope": "75As", "quadrupole_coupling_size_MHz": 19.3, "highest_NQR_line_MHz": 9.87}, "As2": {"Vzz_1e21_V_per_m2": -6.79, "asymmetry": 0.51, "Vzz_axis": "towards a neighbouring Nb", "isotope": "75As", "quadrupole_coupling_size_MHz": 51.0, "highest_NQR_line_MHz": 26.6}, "As3": {"Vzz_1e21_V_per_m2": -4.12, "asymmetry": 0.09, "Vzz_axis": "towards a neighbouring Nb", "isotope": "75As", "quadrupole_coupling_size_MHz": 31.0, "highest_NQR_line_MHz": 15.5}, "As4": {"Vzz_1e21_V_per_m2": -3.89, "asymmetry": 0.75, "Vzz_axis": "towards a neighbouring Nb", "isotope": "75As", "quadrupole_coupling_size_MHz": 29.3, "highest_NQR_line_MHz": 16.0}}}, "ground_state": {"method": "r²SCAN+rVV10", "program": "dft", "energy_above_hull_meV_per_atom": 0, "magnetic_order": "none"}, "notes_on_the_results": {"notes": ["By Löwdin's projections, As2's p orbital along the axis of Vzz holds 1.37 electrons, and the two across it 1.46 each on average; As3's p orbital along the axis of Vzz holds 1.39 electrons, and the two across it 1.46 each on average; As4's p orbital along the axis of Vzz holds 1.40 electrons, and the two across it 1.47 each on average. These counts move charge from anions to cations, so they compare only between sites with like neighbours, and to about 0.03 electron. In our tests an imbalance of under 0.2 electron followed the gradient poorly.", "Where the asymmetry is near 1, Vzz's sign and axis say little."]}, "run_times": {"this_property": ["r²SCAN+rVV10 single point with electric field gradients (22 atoms, 64 k-points): 52 s on 16 vCPUs (Intel Xeon).", "r²SCAN+rVV10 single point (22 atoms, 64 k-points): 87 s on 16 vCPUs (Intel Xeon).", "Together these used 37 vCPU-minutes."]}}